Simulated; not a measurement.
{"formula": "ZrAs", "space_group": "P6_3/mmc", "property": "plasma frequency and Fermi velocity", "method": {"name": "r²SCAN", "program": "The DFT code and BoltzTraP2 26.3.1", "known_error": "In our tests on 28 metals, its plasma frequencies missed the measured ones by 13% in the median and were mostly too high, most of all in the magnets Fe and FeSn, at 1.7 and 2.6 times the measured."}, "notes": ["BoltzTraP2 interpolated the bands from 1664 irreducible k-points. The sums over the Fermi surface are at 300 K, without spin–orbit coupling. The plasma frequency is Drude's, unscreened. All electrons are taken to have one mean free path λ, which isn't calculated. Correlations that make electrons heavier are left out."], "caution": "The crystal's structure or ground state is in some doubt; see the notes after the results.", "structure": {"cell": {"a": 3.832, "c": 12.89}, "sites": [["Zr", "4f", "1/3", "2/3", 0.6168], ["As", "2a", 0, 0, 0], ["As", "2c", "1/3", "2/3", 0.25]], "relaxed_in": "r²SCAN", "starting_structure": "a measured one from the Crystallography Open Database"}, "values": {"plasma_frequency_eV": 2.95, "rms_fermi_velocity_1e5_m_per_s": 4.43, "resistivity_times_mean_free_path_1e-16_ohm_m2": 27.2, "lowest_plasma_frequency_eV": 2.33, "highest_plasma_frequency_eV": 3.22, "resistivity_times_mean_free_path_along_best_axis_1e-16_ohm_m2": 23.7, "resistivity_times_mean_free_path_along_worst_axis_1e-16_ohm_m2": 38.5}, "ground_state": {"method": "r²SCAN", "program": "dft", "energy_above_hull_meV_per_atom": 0, "magnetic_order": "none"}, "notes_on_the_results": {"notes": ["The plasma frequency is 3.22 eV in the ab plane and 2.33 along c, with a root mean square of 2.95.", "The resistivity times λ is 23.7 × 10⁻¹⁶ Ω m² in the ab plane and 38.5 along c, with a harmonic mean of 27.2.", "The remaining notes are on the crystal's structure and ground state.", "Learned potentials relaxed some other structures of this formula and put them higher, and DFT didn't calculate them, so one may still be lower."]}, "run_times": {"this_property": ["r²SCAN single point with band energies, 2 runs (8 atoms, 300 k-points): 7 s (bands at 57 k-points) and 9 s (bands at 99 k-points) on 4 vCPUs (AMD EPYC).", "r²SCAN single point with band energies, 7 runs (8 atoms, 300 k-points): from 6 s (bands at 320 k-points) to 2.4 min (bands at 1,664 k-points) on 16 vCPUs, summing to 4.1 min.", "BoltzTraP2, band interpolation and Boltzmann transport, 5 runs (8 atoms, 7 bands): from 3 s (244 irreducible k-points) to 24 s (1,664 irreducible k-points) on 4 vCPUs (AMD EPYC), summing to 45 s.", "Together these used 69 vCPU-minutes."]}}